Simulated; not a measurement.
{"formula": "InSnBr2F", "space_group": "P2_1/m", "property": "relaxed structure and formation energy", "method": {"name": "r²SCAN+rVV10", "program": "our DFT code", "known_error": "On layered crystals in our tests, it missed measured formation enthalpies by 0.08 eV per atom and volumes by 1.9% on average. Its competing phases and elements may have used any of our builds. Put on one zero, their energies agreed within 0.13 meV per atom in nine of ten, but about one magnetic run in fifty ended in another state."}, "notes": ["The values with spin–orbit coupling rest on a further run, with no atom moved. All the others leave it out. In our tests on six compounds, our DFT code and VASP differed by 0.01 eV per atom on average in the coupling's effect on the formation energy.", "The hull is built from a list of measured and predicted phases of these elements, in the same method. Most of those were relaxed by a learned potential and then loosely by DFT, which in a few left the potential's cell as it was.", "A label such as Br1 counts that element's sites, in the structure's order.", "Our list of phases has no other structure of this formula, so none was compared.", "The gap of a halide in r²SCAN+rVV10 is typically 25 to 35% too narrow, by our tests."], "structure": {"cell": {"a": 8.009, "b": 4.265, "c": 8.41, "beta": 107.77}, "sites": [["In", "2e", 0.1776, 0.25, 0.3915], ["Sn", "2e", 0.6422, 0.25, 0.1628], ["Br", "2e", 0.129, 0.25, 0.8792], ["Br", "2e", 0.5436, 0.25, 0.7003], ["F", "2e", 0.806, 0.25, 0.4057]], "relaxed_in": "r²SCAN+rVV10", "before_relaxation": {"source": "a calculated one from the Alexandria database", "space_group": "P2_1/m", "cell": {"a": 8.299, "b": 4.332, "c": 9.022, "beta": 108.41}, "sites": [["In", "2e", 0.1919, 0.25, 0.3994], ["Sn", "2e", 0.6535, 0.25, 0.1757], ["Br", "2e", 0.1202, 0.25, 0.8547], ["Br", "2e", 0.5435, 0.25, 0.7133], ["F", "2e", 0.8046, 0.25, 0.4118]]}}, "values": {"formation_energy_eV_per_atom": -1.25, "energy_above_hull_meV_per_atom": 45, "cohesive_energy_eV_per_atom": 3.24, "band_gap_eV": 2.36, "gap_is_direct": false, "least_direct_gap_eV": 2.49, "density_g_per_cm3": 5.01, "volume_Å3_per_atom": 27.36, "magnetic_order": "none", "formation_energy_with_spin_orbit_eV_per_atom": -1.239, "band_gap_with_spin_orbit_eV": 2.33, "least_direct_gap_with_spin_orbit_eV": 2.46, "dimensions_of_bonding": 2, "is_polar": false, "nearest_neighbours_Å": {"Sn–F": 2.06, "In–F": 2.71, "Sn–Br": 2.9}, "neighbours": {"In": "3 F (2 at 2.71 and 1 at 3.02 Å) and 5 Br (1 at 3.27, 2 at 3.34 and 2 at 3.51 Å) [2 more Br at 4.21 to 4.24 Å]", "Sn": "1 F at 2.06 Å and 4 Br (2 at 2.90 and 2 at 3.02 Å)", "Br1": "2 Sn at 2.90 Å (95° apart) and 2 In at 3.51 Å", "Br2": "2 Sn at 3.02 Å and 3 In (1 at 3.27 and 2 at 3.34 Å)", "F": "1 Sn at 2.06 Å and 3 In (2 at 2.71 and 1 at 3.02 Å)"}, "shortest_distances_of_other_pairs_Å": {"Sn–Sn": 3.66}, "lowest_mixture_of_other_formulas": [{"formula": "InBr3", "space_group": "C2/m", "share_of_atoms": 0.533, "formation_energy_eV_per_atom": -1.007, "structure_is_from": "the Materials Project"}, {"formula": "InF3", "space_group": "Pnma", "share_of_atoms": 0.267, "formation_energy_eV_per_atom": -2.841, "structure_is_by_analogy": true}, {"formula": "Sn", "share_of_atoms": 0.2}], "energy_above_that_mixture_meV_per_atom": 45}, "notes_on_the_results": {"notes": ["DFT reaches this structure both by itself and after a learned potential has taken the relaxation's first steps. No distortion of lower symmetry was looked for, except any that an order of spins or orbitals brings, so the crystal may be unstable against one.", "Through its 5 Br and 3 F, In shares faces with 2 In and 1 Sn, edges with 4 In and 3 Sn, and corners with 4 Sn. Through its 4 Br and 1 F, Sn shares a face with 1 In, edges with 3 In and 2 Sn, and corners with 4 In.", "The strongest bonds, judged by their lengths, form layers, and the shortest contact between those is Sn–Sn at 3.66 Å.", "The formation energy is relative to fcc In, grey Sn, solid Br₂ and F₂ molecules.", "The InF₃ in the mixture lies 9 meV per atom below a measured form, which is in space group R-3c (COD 1535574).", "No moments survive from a start with parallel spins.", "The band gap is indirect, from Γ to the zone-boundary point k = (0, 0.5, 0.5). The least direct gap lies at the zone-boundary point k = (0, 0.5, 0.5). Here k is in the reciprocal axes of the conventional cell."]}, "run_times": {"relaxation_and_ground_state": ["The learned potential PET-MAD, first guess at the structure, which DFT may not use (10 atoms): 12 s on 4 vCPUs (AMD EPYC).", "Our DFT code, r²SCAN+rVV10 single point, 3 runs (10 atoms): from 9 s (24 k-points) to 23 s (32 k-points, spin-polarised) on 4 vCPUs (Intel Xeon), summing to 53 s.", "Our DFT code, r²SCAN+rVV10 relaxation, 2 runs (10 atoms): 13 s (36 k-points, 9 steps) and 15 s (144 k-points, 2 steps) on 16 vCPUs (Intel Xeon).", "Our DFT code, r²SCAN+rVV10 relaxation, 2 runs (10 atoms, 24 k-points): 22 s (6 steps) and 25 s (7 steps) on 4 vCPUs (Intel Xeon).", "Our DFT code, r²SCAN+rVV10 single point with band energies (10 atoms, 36 k-points, bands at 96 k-points): 7 s on 16 vCPUs (AMD EPYC).", "Our DFT code, r²SCAN+rVV10 single point with band energies (10 atoms, 36 k-points, bands at 22 k-points): 16 s on 4 vCPUs (Intel Xeon).", "Our DFT code, r²SCAN+rVV10+SOC single point with band energies (10 atoms, 24 k-points, bands at 12 k-points): 8 s on 16 vCPUs (AMD EPYC).", "Together these used 20 vCPU-minutes."]}}